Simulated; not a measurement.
{"formula": "Sc4Ru3Si", "space_group": "P4/mmm", "property": "electric field gradients and quadrupole couplings", "method": {"name": "r²SCAN", "program": "dft", "known_error": "In our tests on 74 crystals, 83 quadrupole couplings of various elements lay typically 10% from the measured ones, and within 25% four times in five, though small ones can be far off."}, "notes": ["The gradients are for atoms at rest. Vzz is the tensor's principal value of largest size. A coupling is the size of eQVzz/h, for the isotope's tabulated quadrupole moment Q (Stone, IAEA, INDC(NDS)-0833, 2021). A site's number counts its element's sites in the structure's order."], "caution": "Some of these results are doubtful; see the notes after them.", "structure": {"cell": {"a": 3.261, "c": 12.489}, "sites": [["Sc", "2g", 0, 0, 0.1241], ["Sc", "2g", 0, 0, 0.37], ["Ru", "1c", 0.5, 0.5, 0], ["Ru", "2h", 0.5, 0.5, 0.2574], ["Si", "1d", 0.5, 0.5, 0.5]], "relaxed_in": "r²SCAN", "starting_structure": "a calculated one from the Alexandria database"}, "values": {"sites": {"Sc1": {"Vzz_1e21_V_per_m2": 0.52, "asymmetry": 0.0, "Vzz_axis": "along c (towards a neighbouring Sc)", "isotope": "45Sc", "quadrupole_coupling_size_MHz": 2.78, "highest_NQR_line_MHz": 0.596}, "Sc2": {"Vzz_1e21_V_per_m2": 0.5, "asymmetry": 0.0, "Vzz_axis": "along c", "isotope": "45Sc", "quadrupole_coupling_size_MHz": 2.64, "highest_NQR_line_MHz": 0.566}, "Ru1": {"Vzz_1e21_V_per_m2": -3.33, "asymmetry": 0.0, "isotope": "101Ru", "quadrupole_coupling_size_MHz": 37.1, "highest_NQR_line_MHz": 11.1}, "Ru2": {"Vzz_1e21_V_per_m2": 0.69, "asymmetry": 0.0, "isotope": "101Ru", "quadrupole_coupling_size_MHz": 7.73, "highest_NQR_line_MHz": 2.32}, "Si": {"Vzz_1e21_V_per_m2": -1.55, "asymmetry": 0.0}}}, "ground_state": {"method": "r²SCAN", "program": "dft", "energy_above_hull_meV_per_atom": 67, "magnetic_order": "none"}, "notes_on_the_results": {"notes": ["At Ru1, Ru2 and Si, a coarser mesh of k-points may change the gradient by up to a quarter, or by 0.04 × 10²¹ V/m² where it is small."]}, "run_times": {"this_property": ["r²SCAN single point with electric field gradients (8 atoms, 3,240 k-points): 14 s on 16 vCPUs (AMD EPYC).", "r²SCAN single point with electric field gradients (8 atoms, 1,452 k-points): 23 s on 4 vCPUs (AMD EPYC).", "Together these used 5.3 vCPU-minutes."]}}